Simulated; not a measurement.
{"property": "binding energies and charge levels of a defect pair", "host": "β-Ga₂O₃", "formula": "Ga2O3", "space_group": "C2/m", "defect": "F on a site of O next to Zr on a site of Ga", "symbol": "F_O–Zr_Ga", "method": "The defects' values and the gaps are calculated by DFT, and not measured. The main ones are the hybrid HSE06's, with PBE0's and r²SCAN's beside them where those were obtained. The program is the DFT code, a plane-wave PAW code, at 420 eV, with one mean-value k-point in each supercell. In every functional the cell is held at r²SCAN's lattice, and the host's sites and the distances between them are r²SCAN's. At each charge r²SCAN relaxed many starts in the small cell (sites, bonds made or broken, spins and random moves), and the best of those in the main cell. HSE06 then relaxed the best few at the charges that might be stable, with further starts where a carrier might settle on one atom. PBE0, whose gap is wider, relaxed HSE06's lowest states again. Charged cells have Kumagai and Oba's correction (Phys. Rev. B 89, 195205), by our own code, with the static permittivity. Band edges are the perfect crystal's in the same functional, a hybrid's from a coarse mesh plus r²SCAN's change to a fine one, and they aren't shifted to the measured gap. As a check of the size, r²SCAN's lowest structures were relaxed again in the large cell. There is no spin–orbit coupling, dispersion term or vibrational energy. Each run's spin is collinear and fixed. Open shells with no net spin were tried only on dangling bonds in a covalent crystal, or where some moments had turned over by themselves. Holes on separate anions were mostly tried only with parallel spins, so their net spin is undecided.", "known_error": "Against 60 measured levels of pairs, most of them in Si and none a deep one in an oxide, this method's HSE06 missed by 0.09 eV on average and by at most 0.42, so close levels or spins may be in the wrong order, and 14 of the 60 came out metastable or at or beyond a band's edge. Against 18 measured binding energies HSE06 missed by 0.21 eV on average and by at most 0.74, nearly always binding too strongly. Other functionals' values weren't checked against measurements. Levels in wide-gap oxides and nitrides are probably less sure, since they move with the share of exact exchange. The large cell moved about 95% of r²SCAN's levels and bindings by 0.09 eV or less, though it tends to move a layered host's further. Searching 61 defects again, with three times the random moves, found a lower state in HSE06 for 5 of them, by 0.2 to 0.5 eV, and at 7 of 183 stable charges.", "definitions": "The two parts are nearest neighbours of their kinds of site, except where an atom has left its site and joins them, and an interstitial lies beside its partner or on an atom beside it. A binding energy is the separate parts' energy less the pair's, so it's positive where they attract. At a fixed charge the parts share it in the cheapest way that their counted states allow, which may leave a hole (h⁺) or an electron (e⁻) to the crystal. At a given Fermi level each has its own stable charge, and electrons come and go at that level. A neutral defect is the lowest of its neutral state and its charged ones with their carriers given to the crystal, at the band's edge or self-trapped. Each charge has the lowest sites, shape and spin that were found for it, so a level may join states on unlike sites. Levels are thermodynamic. Stable charges, structures and unlabelled values are HSE06's. A level at or just beyond an edge is of a localised state, and may lie inside the real gap, above all where HSE06's is too narrow. Another functional's values are for the same charges, from its own valence band, and may lie outside its own gap. They're left out where no such state was obtained in it, or its lowest isn't counted. A state isn't counted if a carrier has over 30% of its weight spread on the far half of the atoms, so shallow, hydrogen-like levels are missing, and such a donor or acceptor shows as charged across the gap. Nor is one in which the host breaks down at an extreme charge, by joining its anions with more holes than the parts bring or by further atoms leaving their sites, though most that have a milder charge's shape do count, as do most pairs with v_O at +2. Such states weren't searched in full. A state's energy is its cell's less the perfect cell's, with its electrons exchanged at the valence band's top and no reservoir for its atoms. Its nearest atoms are in Å from its middle. An atom's moment is the spin in its share of the cell, which can be a neighbour's dangling bond's. A small v is a vacancy.", "notes_with_values_in_HSE06_unless_they_name_another_method": ["Some of these results are doubtful; see the notes after them."], "band_gap_eV": {"HSE06": 4.18, "PBE0": 4.9, "r2SCAN": 3.03}, "binding_energies": {"at_fixed_charge": [{"reaction": "F_O(+1) + Zr_Ga(+1) → F_O–Zr_Ga(+2)", "binding_eV": {"HSE06": -0.6, "PBE0": -0.6, "r2SCAN": -0.58, "r2SCAN_in_the_large_cell": -0.57}}], "by_fermi_level_in_HSE06": [{"fermi_level": "the host's own trapped hole's", "reaction": "F_O(+1) + Zr_Ga(+1) → F_O–Zr_Ga(+2)", "binding_eV": {"HSE06": -0.6}}, {"fermi_level": "mid-gap", "reaction": "F_O(+1) + Zr_Ga(+1) → F_O–Zr_Ga(+2)", "binding_eV": {"HSE06": -0.6}}, {"fermi_level": "the conduction band's bottom", "reaction": "F_O(+1) + Zr_Ga(+1) → F_O–Zr_Ga(+2)", "binding_eV": {"HSE06": -0.6}}], "between_neutral_defects_in_HSE06": {"binding_eV": {"HSE06": -0.6}, "with_their_carriers_in_the_crystal": ["F_O–Zr_Ga(+2)", "F_O(+1)", "Zr_Ga(+1)"]}, "further_apart_in_r2SCAN": {"charge": 2, "about": "Some pairings beyond nearest neighbours, on the nearest pair's kinds of site, each relaxed once at its spin, with no search. A negative energy means that it's bound more strongly.", "pairings": [{"sites_apart_Å": 3.64, "energy_above_the_nearest_pair_eV": {"r2SCAN": -0.1}}]}}, "stable_charges_in_HSE06": [2], "charge_transition_levels": [], "levels_at_or_just_beyond_an_edge_in_HSE06": [{"transition": "(+2/0)", "above_valence_band_eV": {"HSE06": 4.2, "PBE0": 4.59, "r2SCAN": 3.28, "r2SCAN_in_the_large_cell": 3.28}, "below_conduction_band_in_HSE06_eV": -0.02, "below_conduction_band_in_PBE0_eV": 0.31}], "parts_alone": {"F_O": {"stable_charges_in_HSE06": [1], "charge_transition_levels": []}, "Zr_Ga": {"stable_charges_in_HSE06": [1], "charge_transition_levels": []}}, "states": [{"method": "HSE06", "charge": 2, "stable_for_fermi_levels_eV": [0.0, 4.18], "net_spin_μB": 0, "structure": "One F lies on a 4-fold site of O, with 3 Ga at 1.99 to 2.43 Å and 1 Zr at 2.21 Å. One Zr lies on a 6-fold site of Ga, with 5 O at 1.97 to 2.16 Å and 1 F at 2.21 Å. Those two atoms are 2.21 Å apart.", "energy_eV": {"HSE06": -653.08}, "of_which_Kumagai_Oba_correction_eV": 0.773, "nearest_atoms": ["F 1.07 0.00 0.29", "Zr -1.07 0.00 -0.29", "O -3.02 0.00 -0.57", "Ga 2.57 0.00 -1.01", "O -0.62 1.61 -1.40", "O -0.61 -1.61 -1.40", "O -1.07 -1.51 1.26", "O -1.08 1.50 1.26", "Ga 0.76 1.64 2.04", "Ga 0.77 -1.65 2.04"], "next_state_found": {"method": "HSE06", "higher_by_eV": {"HSE06": 0.05}, "net_spin_μB": 0, "structure": "One Zr lies on a 6-fold site of Ga, with 5 O at 2.00 to 2.16 Å and 1 F at 2.17 Å. One F lies on a 3-fold site of O, with 2 Ga at 1.97 to 2.30 Å and 1 Zr at 2.17 Å. Those two atoms are 2.17 Å apart."}}, {"method": "HSE06", "charge": 0, "stable_for_fermi_levels_eV": null, "net_spin_μB": 0, "structure": "One Zr lies on a 6-fold site of Ga, with 6 O at 2.03 to 2.27 Å and 1 F at 2.20 Å. One F lies between the sites, with 3 Ga at 2.11 to 2.53 Å, 1 Zr at 2.20 Å and 5 O at 2.29 to 2.58 Å. A 3-fold site of O is empty, 3.40 Å from the Zr and 1.64 Å from the F. Those two atoms are 2.20 Å apart.", "energy_eV": {"HSE06": -644.673}, "of_which_Kumagai_Oba_correction_eV": 0}, {"method": "HSE06", "charge": -1, "stable_for_fermi_levels_eV": null, "net_spin_μB": 1, "structure": "One F lies between the sites, with 2 Ga at 2.04 to 2.17 Å, 1 Zr at 2.16 Å and 5 O at 2.31 to 2.57 Å. One Zr lies 0.31 Å from a 6-fold site of Ga, with 5 O at 2.10 to 2.38 Å and 1 F at 2.16 Å. A 3-fold site of O is empty, 1.47 Å from the F and 1.64 Å from the Zr. Those two atoms are 2.16 Å apart. Its largest moments, in μB, are 0.34 on Zr and 0.21 on Ga.", "energy_eV": {"HSE06": -639.712}, "of_which_Kumagai_Oba_correction_eV": 0.043}], "search": {"charges_tried": [-2, -1, 0, 1, 2], "r2SCAN_relaxations_in_the_small_cell": 321, "r2SCAN_relaxations_in_the_main_cell": 21, "HSE06_relaxations": 9}, "host_crystal": {"lattice": "relaxed in r²SCAN", "primitive_cell_Å": ["0.0000 3.0389 0.0000", "-1.3883 0.0000 5.6397", "6.1273 -1.5195 0.0024"], "atoms_Å": ["Ga 0.7000 0.0000 1.6630", "Ga 4.0390 1.5195 3.9792", "Ga 3.9246 0.0000 1.0480", "Ga 0.8144 1.5195 4.5941", "O 1.1667 0.0000 3.4363", "O 3.5723 1.5195 2.2059", "O 2.0360 0.0000 0.3591", "O 2.7030 1.5195 5.2830", "O 5.0319 0.0000 4.2674", "O -0.2929 1.5195 1.3748"], "static_permittivity_in_r2SCAN_xx_yy_zz": [10.2, 10.4, 12.2], "supercells": {"small": {"atoms": 80, "nearest_image_Å": 9.5}, "main": {"atoms": 170, "nearest_image_Å": 12.6, "matrix": [[-2, -2, -1], [-4, 1, 0], [1, -1, -2]], "k_point": [0.23, -0.188, -0.083]}, "large": {"atoms": 340, "nearest_image_Å": 16.3}}}, "notes_on_the_results": {"notes_with_values_in_HSE06_unless_they_name_another_method": ["F_O–Zr_Ga(0) has rearranged so that its parts' sites are 3.65 Å apart, against 1.83 Å for the nearest such sites, so its binding and levels aren't those of a plain pair on nearest sites. One on neighbouring sites was 0.29 eV higher.", "In HSE06 the host traps a hole by itself, 0.24 eV from the band's edge, so a further one that a defect holds no more than 0.05 eV deeper isn't counted."]}, "run_times": ["search of many r²SCAN relaxations, four at a time, in the small cell, 9 runs (80 atoms): 870 to 1,467 s each on 16 vCPUs (AMD EPYC).", "r²SCAN relaxation, in the main cell, 23 runs: 52 to 345 s each on 8 vCPUs (AMD EPYC).", "HSE06 band edges, in the primitive cell (10 atoms): 16 s on 32 vCPUs (AMD EPYC).", "r²SCAN band edges, in the primitive cell, 2 runs (10 atoms): 4 to 44 s each on 32 vCPUs (AMD EPYC).", "HSE06 relaxation, in the main cell, 10 runs: 7 to 21 s each on one H100.", "r²SCAN relaxation, in the large cell: 58 s on 32 vCPUs (AMD EPYC).", "r²SCAN relaxation, in the large cell, 2 runs: 6 to 8 s each on one H100.", "PBE0 relaxation, in the main cell, 3 runs: 7 s each on one H100.", "PBE0 band edges, in the primitive cell (10 atoms): 13 s on 32 vCPUs (AMD EPYC)."]}